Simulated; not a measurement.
{"formula": "MoRhPt2", "space_group": "Pmm2", "property": "optical response and colour of a metal", "method": {"name": "r²SCAN", "program": "dft", "known_error": "In our tests on 21 metals, its reflectance near 633 nm missed the measured one by 4 percentage points in the median, but by 19 to 28 in copper, TiN and AuAl₂, and in an earlier test by 38 in VN."}, "notes": ["The spectrum is that of independent particles, without local fields or spin–orbit coupling. The free electrons' damping isn't calculated, but taken as 0.1 eV. The transitions between bands are smeared by 0.1 eV, and their lifetimes, which would smooth peaks and dips, are left out.", "A reflectance is a flat surface's at normal incidence, and the colour is that of its mirror reflection in daylight. They and ε are means over polarisations. The film is free-standing and has that mean ε, and the sunlight is AM1.5G. The sphere is far smaller than the wavelength, and a value for a range is a mean over photon energy. The dip is the lowest clear local minimum from 390 to 750 nm, and its place is only rough.", "The lowest plasmon is taken as the first energy at which ε₁ rises through zero with an ε₂ under 2, or under 5 if that zero is sharp."], "structure": {"cell": {"a": 2.737, "b": 3.914, "c": 5.538}, "sites": [["Mo", "1a", 0, 0, 0], ["Rh", "1d", 0.5, 0.5, 0.2318], ["Pt", "1a", 0, 0, 0.4864], ["Pt", "1d", 0.5, 0.5, 0.7479]], "relaxed_in": "r²SCAN", "starting_structure": "a calculated one from the Alexandria database"}, "values": {"unscreened_plasma_energy_of_free_electrons_eV": 6.47, "least_unscreened_plasma_energy_over_polarisations_eV": 4.77, "polarisation_of_plasmon_and_onset": "along a", "lowest_plasmon_eV": null, "interband_onset_eV": null, "reflectance_percent": {"450 nm": 72, "550 nm": 71, "633 nm": 68, "650 nm": 68}, "permittivity_at_633_nm": {"ε1": -4.6, "ε2": 47}, "dip_in_reflectance": {"wavelength_nm": 630, "reflectance_percent": 68}, "interband_ε2": {"0.5 eV": 78, "0.75 eV": 62, "1 eV": 58, "1.25 eV": 54, "1.5 eV": 51, "2 eV": 47, "3 eV": 23, "5 eV": 6.6}, "plasmonic_quality_−ε1/ε2_at_633_nm": 0.1, "colour_CIELAB": {"L*": 87, "a*": -1, "b*": -2, "C*": 2}, "sunlight_absorbed_by_an_opaque_piece_percent": 28, "daylight_through_a_10_nm_film_percent": 7, "width_of_hyperbolic_range_eV": 0.0, "absorption_of_a_small_sphere_in_water_um2_per_um3": {"400 to 700 nm": 6.6, "700 to 1350 nm": 2.5}, "mean_interband_ε2_from_800_to_2500_nm": 59}, "ground_state": {"method": "r²SCAN", "program": "dft", "energy_above_hull_meV_per_atom": 59, "magnetic_order": "none"}, "notes_on_the_results": {"notes": ["The free electrons' plasma energy is 6.47 eV (8.1 along a, 4.8 along b and 6.1 along c). The plasmon is given for light polarised along a, where the crystal conducts best. That polarisation's ε₁ first rises through zero at 11.38 eV, but with an ε₂ of 2.4 that is too damped to count as a plasmon. With such a loss a zero counts only if its width is under a fifth of its energy, and this one's width is 6.81 eV. That polarisation has no plasmon up to 24 eV.", "For light polarised along a, the ε₂ of the transitions between bands is already over 1 at 0.3 eV, the lowest energy that is looked at, so no onset is given.", "At 633 nm, depending on the polarisation, it reflects 65% along a, 69% along b and 69% along c, a contrast of 4 points.", "The absorption of a small sphere of it in water has no strong, clear peak between 0.5 and 5 eV, but rises to 62 μm² per μm³ by 5 eV. The sphere's plasmon needs ε₁ near −3.5 and a small ε₂.", "From 0.63 eV to 1.84 eV, ε₁ is negative for one polarisation and positive for another. But to count as hyperbolic it has to be larger in size than ε₂ in both, and no such range is 0.05 eV wide. Within that stretch it comes nearest at 0.96 eV, where ε is −53 + 59i along a, 26 + 66i along b and −8.0 + 63i along c."]}, "run_times": {"this_property": ["r²SCAN single point with independent-particle optics (4 atoms, 1,008 k-points, 504-point k-mesh for the optics, 75 bands, k·p interpolation between the k-points): 1.7 min on 4 vCPUs (Intel Xeon)."]}}